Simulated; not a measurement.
{"material": "amorphous SiO₂/largely crystalline HfO₂ with an oxide layer of 75% Ti and 25% V", "family": "dipole layers between amorphous silica and largely crystalline hafnia", "design": {"dopant": "V", "codopant": "Ti", "share": 75}, "added_cations_1e14_per_cm2": {"Ti": 5.44, "V": 1.81}, "method": "Learned potentials made this structure. NEP89 quenched the two films, and PET-MAD relaxed them, and then, with every mass set to 25 u, melted the middle of the stack at 5000 K, held it at 3200 K for 4.5 ps, cooled it to 1400 K in 9 ps and then to 100 K, and relaxed it. r²SCAN at 500 eV (PAW, Γ point, dipole correction) then relaxed it for up to 12 steps, towards 0.12 eV/Å. Atoms tagged 0 stayed where the potentials put them, and those tagged 2 moved as one body. The undoped stacks' and crystalline oxides' values were calculated beforehand in the DFT code, with the same PAW files. A threshold shift is the vacuum step of a blank, which is the same stack with a layer of HfO₂, less this stack's.", "check_against_measurements": "This method missed its check: for six elements, differences between mean shifts were 0.32 V off, where 0.25 was allowed and predicting no change gives 0.44. That supports a large change's direction, and not its size. The other quantities are unchecked. Measured with Ti alone, in other stacks: about +0.25 V for 1 nm of its oxide (Maeng et al., Applied Physics Letters 96, 082905, 2010). No measured shift was compared for V.", "limits": "There is no silicon channel, gate metal or fixed charge, and the layer was put at the interface by hand. The potentials have no explicit long-range electrostatics. PET-MAD's energies favour large dipoles more than r²SCAN's do, so it probably exaggerates differences between layers. The slab's free faces can set its gap. The melt's height is fixed by an assumed volume for each oxide, which the added thickness mostly repeats.", "note": "This is one small glass. Its step scatters from glass to glass by 0.6 to 1.2 V, depending on the layer, so only the mean of many is a prediction. A state's shares are as the DFT code divides it among the atoms, and another division would give other shares.", "zero_of_the_shifts": "The blank only adds HfO₂ to HfO₂, which should shift nothing, yet its vacuum step lies 0.26 ± 0.05 V from that of the stack with no layer, for an unknown cause. So the zero of these shifts is unsure by about that much, and those from the blank were mostly more negative than the measured ones. This layer's mean shift is negative from the blank and positive from the stack with no layer, so the calculation doesn't show which way it moves a threshold.", "threshold_shift_of_all_cells_V": {"mean": -0.18, "standard_error": 0.066, "cells": 126, "mean_from_the_stack_with_no_layer": 0.095}, "r2SCAN": {"vacuum_step_hafnia_less_silica_eV": -0.517, "slab_gap_eV": 1.796, "highest_filled_state_shares": {"O": 0.94, "Si": 0.0, "Hf": 0.06, "V": 0.0, "Ti": 0.0}, "lowest_empty_state_shares": {"O": 0.26, "Si": 0.01, "Hf": 0.0, "V": 0.66, "Ti": 0.07}, "threshold_shift_V": -1.163, "largest_force_left_eV_per_angstrom": 0.119, "dopants": {"Ti": {"effective_coordination_number": 4.09, "oxygen_bond_angstrom": 1.85, "share_of_its_oxygens_on_Si": 0.35, "share_of_its_oxygens_on_Hf": 0.43}, "V": {"effective_coordination_number": 3.94, "oxygen_bond_angstrom": 1.709, "share_of_its_oxygens_on_Si": 0.12, "share_of_its_oxygens_on_Hf": 0.38}}, "Si_O_Si_bridges": 42, "oxygens_on_one_Si": 12, "O_O_bonds": 0}, "structure_from_the_learned_potentials": {"cell_angstrom": [10.5, 10.5, 29.0], "elements": "O O Si O O Si O Si Si O O O Si O O O O O O O O O O Si O O O O O Si Si O Si Si O O O O Si O O O O Si Si O Si Si Si O O Si Si O Si O O O Si O O O Si O Si O O Si O O O Si O O Hf O O O Hf O Hf O O O O O O Hf O O Hf O O O O O Hf O Hf O Hf O Hf O Hf Hf O Hf Hf Hf O Hf O O Hf O O Hf O Hf O Hf O O O O O O O O Hf Hf O Hf O O O O Hf O Hf O O O O V O O O O Ti O O O O V Ti Ti O O Ti O O O O Ti O Ti O", "tags": "1011100100000111101111000110011001011110001000101000001011010010000110101212212112111221121111211222112222122221212121221122122111121112222112121111111111111111111111111", "positions_angstrom": [[6.877, 7.286, 11.409], [4.267, 9.809, 8.646], [2.133, 2.617, 10.297], [3.804, 4.37, 13.688], [10.315, 3.249, 13.269], [1.011, 0.326, 6.598], [6.202, 9.382, 6.725], [7.784, 0.434, 11.838], [4.406, 6.244, 7.067], [1.91, 1.123, 5.497], [3.037, 5.492, 7.458], [6.726, 3.792, 5.038], [10.164, 8.204, 6.486], [1.122, 6.551, 9.935], [9.24, 1.065, 12.166], [3.064, 3.115, 11.519], [8.836, 3.468, 11.188], [7.624, 4.59, 7.456], [1.963, 9.5, 10.231], [6.993, 0.271, 13.225], [2.925, 1.346, 9.717], [0.692, 2.215, 10.904], [8.337, 10.475, 7.716], [10.288, 6.881, 9.027], [7.386, 8.302, 8.764], [1.922, 3.811, 9.208], [7.958, 9.574, 10.991], [5.408, 3.419, 7.319], [9.9, 5.67, 8.021], [1.585, 9.294, 11.78], [6.711, 0.772, 14.734], [10.489, 1.35, 7.304], [3.357, 1.663, 6.024], [1.955, 6.415, 11.315], [8.288, 2.269, 6.384], [1.464, 5.158, 12.353], [3.456, 5.73, 11.255], [4.747, 4.96, 16.227], [7.805, 8.092, 10.327], [9.252, 4.658, 5.534], [2.946, 2.609, 7.305], [0.332, 9.541, 5.873], [2.204, 10.454, 12.67], [2.288, 4.052, 7.633], [7.985, 3.82, 6.065], [8.599, 2.178, 9.02], [7.722, 2.781, 10.226], [4.647, 9.438, 7.105], [2.799, 10.357, 9.141], [0.233, 6.815, 5.851], [1.908, 10.267, 7.823], [6.268, 4.406, 8.309], [8.918, 1.454, 7.622], [4.84, 5.424, 5.701], [3.051, 4.512, 12.296], [10.433, 8.205, 8.1], [7.974, 1.112, 15.687], [6.581, 3.836, 9.77], [7.622, 9.087, 7.379], [9.166, 7.208, 10.154], [4.16, 0.255, 6.251], [5.475, 5.844, 8.276], [9.953, 2.485, 11.905], [4.175, 7.852, 6.857], [10.364, 5.351, 6.489], [8.543, 8.26, 6.326], [1.026, 4.237, 6.632], [4.534, 6.446, 15.549], [6.002, 2.265, 14.895], [4.233, 2.712, 5.107], [6.978, 1.55, 10.962], [5.255, 3.833, 5.723], [0.734, 6.721, 17.709], [6.754, 0.765, 23.902], [9.239, 5.372, 16.862], [6.757, 4.264, 23.912], [1.503, 0.763, 23.903], [0.898, 1.161, 15.351], [2.798, 9.505, 23.534], [3.296, 5.761, 18.686], [6.91, 9.651, 19.838], [9.524, 2.513, 22.143], [5.613, 2.674, 17.584], [3.442, 1.631, 14.235], [5.757, 4.459, 20.192], [9.195, 7.765, 23.955], [6.802, 6.011, 21.95], [4.502, 1.171, 18.706], [5.913, 6.184, 18.333], [6.799, 9.514, 21.945], [1.546, 6.165, 19.686], [0.412, 0.777, 20.328], [10.25, 5.588, 15.029], [8.733, 7.243, 16.735], [6.803, 2.521, 21.948], [8.054, 5.418, 13.331], [7.135, 6.086, 19.902], [1.551, 6.009, 21.95], [2.801, 2.508, 23.536], [6.755, 7.766, 23.904], [1.638, 9.442, 19.775], [0.902, 4.268, 20.092], [8.05, 9.511, 23.529], [4.271, 9.507, 22.143], [0.137, 0.762, 22.429], [8.051, 2.511, 23.533], [2.843, 7.819, 20.067], [8.051, 6.012, 23.536], [2.799, 6.006, 23.538], [0.136, 7.762, 22.43], [3.944, 7.759, 23.961], [9.395, 0.71, 18.783], [3.949, 4.257, 23.962], [10.322, 3.551, 16.418], [5.385, 7.759, 22.433], [5.19, 9.598, 18.302], [4.273, 6.009, 22.15], [4.237, 3.164, 15.205], [1.502, 7.758, 23.906], [0.14, 4.262, 22.433], [5.614, 7.789, 20.307], [4.391, 7.623, 18.693], [9.195, 0.759, 23.954], [9.522, 9.513, 22.137], [8.072, 7.899, 19.979], [3.943, 0.754, 23.956], [1.553, 2.518, 21.949], [8.274, 0.514, 20.312], [2.846, 0.546, 19.661], [2.532, 3.273, 16.368], [4.822, 4.434, 18.429], [5.39, 4.261, 22.437], [0.773, 1.884, 18.134], [1.717, 2.397, 19.883], [3.512, 2.973, 19.165], [4.275, 2.511, 22.149], [1.549, 9.51, 21.946], [9.198, 4.26, 23.956], [5.384, 0.759, 22.431], [0.287, 7.718, 20.217], [9.381, 7.978, 18.438], [1.506, 4.261, 23.911], [5.578, 0.691, 20.289], [9.523, 6.012, 22.146], [2.92, 9.281, 15.231], [9.964, 8.199, 13.554], [4.866, 7.668, 16.577], [8.172, 9.679, 18.162], [8.406, 2.309, 18.08], [0.435, 8.359, 14.981], [1.764, 7.755, 16.296], [2.701, 8.606, 17.668], [5.761, 10.11, 15.345], [8.255, 8.183, 13.8], [2.864, 6.606, 15.47], [1.042, 2.464, 16.496], [2.316, 0.341, 14.439], [7.024, 6.847, 13.208], [2.135, 7.807, 12.103], [0.213, 9.564, 18.336], [9.931, 5.063, 13.439], [10.196, 6.811, 12.67], [7.672, 4.324, 16.303], [8.837, 5.666, 18.875], [3.762, 0.758, 16.856], [4.402, 9.62, 16.406], [5.474, 6.669, 14.227], [7.361, 2.604, 16.695], [0.007, 9.288, 12.287]]}, "structure_after_r2SCAN": {"cell_angstrom": [10.5, 10.5, 29.0], "elements": "O O Si O O Si O Si Si O O O Si O O O O O O O O O O Si O O O O O Si Si O Si Si O O O O Si O O O O Si Si O Si Si Si O O Si Si O Si O O O Si O O O Si O Si O O Si O O O Si O O Hf O O O Hf O Hf O O O O O O Hf O O Hf O O O O O Hf O Hf O Hf O Hf O Hf Hf O Hf Hf Hf O Hf O O Hf O O Hf O Hf O Hf O O O O O O O O Hf Hf O Hf O O O O Hf O Hf O O O O V O O O O Ti O O O O V Ti Ti O O Ti O O O O Ti O Ti O", "tags": "1011100100000111101111000110011001011110001000101000001011010010000110101212212112111221121111211222112222122221212121221122122111121112222112121111111111111111111111111", "positions_angstrom": [[6.979, 7.4, 11.452], [4.267, 9.809, 8.646], [2.179, 2.622, 10.274], [4.082, 4.407, 13.495], [10.443, 3.287, 13.218], [1.011, 0.326, 6.598], [6.202, 9.382, 6.725], [7.9, 0.44, 11.781], [4.406, 6.244, 7.067], [1.91, 1.123, 5.497], [3.037, 5.492, 7.458], [6.726, 3.792, 5.038], [10.164, 8.204, 6.486], [1.154, 6.565, 9.897], [9.327, 1.097, 12.143], [3.148, 3.11, 11.467], [8.882, 3.482, 11.168], [7.624, 4.59, 7.456], [1.966, 9.546, 10.231], [7.131, 0.181, 13.158], [2.967, 1.366, 9.669], [0.745, 2.218, 10.873], [8.337, 10.475, 7.716], [10.288, 6.881, 9.027], [7.386, 8.302, 8.764], [1.937, 3.825, 9.204], [8.141, 9.627, 10.887], [5.408, 3.419, 7.319], [9.9, 5.67, 8.021], [1.787, 9.313, 11.809], [7.067, 0.72, 14.677], [10.489, 1.35, 7.304], [3.357, 1.663, 6.024], [2.065, 6.431, 11.224], [8.288, 2.269, 6.384], [1.637, 5.182, 12.301], [3.55, 5.724, 11.068], [5.256, 4.89, 16.131], [7.874, 8.134, 10.313], [9.252, 4.658, 5.534], [2.946, 2.609, 7.305], [0.332, 9.541, 5.873], [2.578, 10.41, 12.641], [2.288, 4.052, 7.633], [7.985, 3.82, 6.065], [8.599, 2.178, 9.02], [7.749, 2.797, 10.232], [4.647, 9.438, 7.105], [2.808, 10.37, 9.133], [0.233, 6.815, 5.851], [1.908, 10.267, 7.823], [6.268, 4.406, 8.309], [8.918, 1.454, 7.622], [4.84, 5.424, 5.701], [3.22, 4.54, 12.165], [10.433, 8.205, 8.1], [8.426, 1.038, 15.487], [6.597, 3.842, 9.77], [7.622, 9.087, 7.379], [9.19, 7.188, 10.161], [4.16, 0.255, 6.251], [5.475, 5.844, 8.276], [10.02, 2.521, 11.882], [4.175, 7.852, 6.857], [10.364, 5.351, 6.489], [8.543, 8.26, 6.326], [1.026, 4.237, 6.632], [4.962, 6.401, 15.55], [6.414, 2.238, 14.872], [4.233, 2.712, 5.107], [7.03, 1.558, 10.972], [5.255, 3.833, 5.723], [1.303, 6.67, 17.693], [7.403, 0.688, 23.865], [9.732, 5.266, 16.86], [7.406, 4.187, 23.875], [2.151, 0.686, 23.865], [1.404, 1.152, 15.326], [3.447, 9.428, 23.496], [3.896, 5.676, 18.645], [7.532, 9.578, 19.802], [10.173, 2.436, 22.106], [6.265, 2.561, 17.645], [3.963, 1.555, 14.144], [6.352, 4.39, 20.152], [9.844, 7.688, 23.917], [7.451, 5.934, 21.913], [5.104, 1.092, 18.699], [6.511, 6.091, 18.278], [7.448, 9.438, 21.908], [2.171, 6.086, 19.668], [1.021, 0.698, 20.278], [10.593, 5.596, 14.963], [9.262, 7.148, 16.748], [7.452, 2.444, 21.911], [8.312, 5.477, 13.287], [7.719, 6.016, 19.869], [2.199, 5.932, 21.913], [3.45, 2.432, 23.499], [7.403, 7.689, 23.866], [2.252, 9.372, 19.738], [1.511, 4.197, 20.071], [8.699, 9.434, 23.491], [4.919, 9.43, 22.106], [0.785, 0.686, 22.391], [8.7, 2.434, 23.495], [3.462, 7.746, 20.036], [8.7, 5.934, 23.498], [3.448, 5.929, 23.5], [0.785, 7.684, 22.392], [4.593, 7.682, 23.923], [10.008, 0.627, 18.734], [4.598, 4.18, 23.925], [10.978, 3.6, 16.375], [6.034, 7.682, 22.395], [5.738, 9.518, 18.274], [4.922, 5.932, 22.112], [4.666, 3.212, 14.965], [2.151, 7.681, 23.868], [0.788, 4.185, 22.396], [6.244, 7.697, 20.26], [4.999, 7.531, 18.674], [9.844, 0.682, 23.916], [10.171, 9.436, 22.1], [8.691, 7.821, 19.949], [4.592, 0.676, 23.918], [2.202, 2.442, 21.912], [8.881, 0.459, 20.252], [3.449, 0.483, 19.658], [3.145, 3.215, 16.304], [5.428, 4.336, 18.39], [6.039, 4.184, 22.399], [1.384, 1.859, 18.085], [2.327, 2.326, 19.86], [4.111, 2.901, 19.132], [4.924, 2.434, 22.112], [2.198, 9.433, 21.909], [9.847, 4.183, 23.919], [6.033, 0.682, 22.393], [0.913, 7.651, 20.172], [9.976, 7.906, 18.406], [2.155, 4.184, 23.874], [6.199, 0.603, 20.256], [10.172, 5.935, 22.109], [3.367, 9.255, 15.211], [10.252, 8.22, 13.672], [5.375, 7.584, 16.567], [8.768, 9.612, 18.118], [9.071, 2.185, 17.895], [0.827, 8.302, 15.026], [2.229, 7.732, 16.328], [3.256, 8.558, 17.651], [6.199, 10.062, 15.384], [8.537, 8.23, 13.903], [3.302, 6.556, 15.5], [1.631, 2.443, 16.464], [2.795, 0.298, 14.397], [7.319, 6.933, 13.214], [2.335, 7.806, 12.01], [0.821, 9.49, 18.278], [10.179, 5.123, 13.39], [10.454, 6.901, 12.663], [8.192, 4.225, 16.235], [9.413, 5.549, 18.854], [4.234, 0.693, 16.892], [4.833, 9.574, 16.437], [5.777, 6.668, 14.163], [7.903, 2.493, 16.608], [0.266, 9.373, 12.45]]}, "run_times": ["melt and quench of 2 cells with the learned potential PET-MAD, 64 runs (169 atoms): 1,965 to 6,290 s each on 4 vCPUs (AMD EPYC, Intel Xeon).", "r²SCAN relaxation, 128 runs (169 atoms): 113 to 1,026 s each on 16 vCPUs (AMD EPYC, Intel Xeon).", "HSE06 single point, 4 runs (169 atoms): 698 to 1,092 s each on 16 vCPUs (AMD EPYC, Intel Xeon)."]}